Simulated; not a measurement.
{"formula": "NbTe4I", "space_group": "P2_1/c", "property": "relaxed structure and formation energy", "method": {"name": "r²SCAN+rVV10", "program": "dft"}, "notes": ["A learned potential took the relaxation's first steps, and DFT finished it. No distortion of lower symmetry was looked for, except any that an order of spins or orbitals brings, so the crystal may be unstable against one.", "The values with spin–orbit coupling rest on a further run, with no atom moved. All the others leave it out.", "The hull is built from a list of measured and predicted phases of these elements, in the same method. Most of those were relaxed by a learned potential and then loosely by DFT, which in a few left the potential's cell as it was.", "In our tests the cohesive energies of 22 transition metals missed by 0.4 eV per atom on average, and a compound carries its elements' errors in proportion.", "A label such as Nb1 counts that element's sites, in the structure's order.", "The formation energy is relative to bcc Nb, trigonal Te and solid I₂."], "caution": "Some of these results are doubtful; see the notes after them.", "structure": {"cell": {"a": 7.77, "b": 15.589, "c": 13.456, "beta": 100.23}, "sites": [["Nb", "4e", 0.2423, 0.2429, 0.2449], ["Nb", "4e", 0.246, 0.2488, 0.996], ["Te", "4e", 0.0016, 0.1635, 0.8339], ["Te", "4e", 0.0032, 0.1566, 0.3585], ["Te", "4e", 0.0475, 0.7097, 0.4124], ["Te", "4e", 0.2305, 0.0957, 0.1136], ["Te", "4e", 0.2622, 0.1065, 0.6254], ["Te", "4e", 0.4624, 0.7219, 0.8477], ["Te", "4e", 0.4835, 0.1545, 0.3892], ["Te", "4e", 0.4891, 0.1649, 0.8996], ["I", "4e", 0.1476, 0.535, 0.8894], ["I", "4e", 0.3589, 0.5306, 0.3578]], "relaxed_in": "r²SCAN+rVV10", "before_relaxation": {"source": "a calculated one from the Materials Project", "space_group": "P2_1/c", "cell": {"a": 8.007, "b": 15.91, "c": 13.531, "beta": 99.43}, "sites": [["Nb", "4e", 0.2434, 0.2437, 0.2443], ["Nb", "4e", 0.2453, 0.2494, 0.9955], ["Te", "4e", 0.0063, 0.1664, 0.8344], ["Te", "4e", 0.0108, 0.1572, 0.3591], ["Te", "4e", 0.0387, 0.7094, 0.4102], ["Te", "4e", 0.2346, 0.0991, 0.1137], ["Te", "4e", 0.2589, 0.1082, 0.6246], ["Te", "4e", 0.471, 0.7196, 0.8512], ["Te", "4e", 0.4787, 0.1578, 0.3865], ["Te", "4e", 0.4817, 0.1653, 0.898], ["I", "4e", 0.1378, 0.534, 0.8855], ["I", "4e", 0.3712, 0.5307, 0.3576]]}}, "values": {"formation_energy_eV_per_atom": -0.379, "energy_above_hull_meV_per_atom": 0, "cohesive_energy_eV_per_atom": 3.42, "band_gap_eV": 0.35, "gap_is_direct": false, "least_direct_gap_eV": 0.39, "density_g_per_cm3": 6.05, "volume_Å3_per_atom": 33.42, "magnetic_order": "none", "formation_energy_with_spin_orbit_eV_per_atom": -0.373, "band_gap_with_spin_orbit_eV": 0.28, "least_direct_gap_with_spin_orbit_eV": 0.31, "dimensions_of_bonding": 3, "is_polar": false, "nearest_neighbours_Å": {"Te–Te": 2.77, "Nb–Te": 2.8, "Te–I": 3.19}, "neighbours": {"Nb1 and Nb2": "8 Te at 2.80 to 2.95 Å and 2 Nb at 3.36 to 3.38 Å", "Te1, Te3, Te6 and Te7": "2 Nb at 2.80 to 2.95 Å and 1 Te at 2.77 to 2.82 Å", "Te2, Te4, Te5 and Te8": "2 Nb at 2.80 to 2.94 Å, 1 Te at 2.77 to 2.82 Å and 1 I at 3.19 to 3.35 Å", "I1 and I2": "2 Te at 3.19 to 3.35 Å (90° apart)"}, "lowest_mixture_of_other_formulas": [{"formula": "Nb4Te17I4", "space_group": "C2/c", "share_of_atoms": 0.833, "formation_energy_eV_per_atom": -0.364, "structure_is_from": "the Materials Project"}, {"formula": "NbTe4", "space_group": "P4/ncc", "share_of_atoms": 0.111, "formation_energy_eV_per_atom": -0.385, "structure_is_from": "the Materials Project"}, {"formula": "NbTeI3", "space_group": "P2/c", "share_of_atoms": 0.056, "formation_energy_eV_per_atom": -0.554, "structure_is_from": "the Materials Project"}], "energy_above_that_mixture_meV_per_atom": -3}, "notes_on_the_results": {"notes": ["With a gap as narrow as this crystal's, r²SCAN+rVV10 can put the wrong valley lowest, as it does in Ge.", "Another structure of this formula, one built by analogy with a form of TaTe₄I, in space group P-1, lies 4 meV per atom below the crystal, which counts as a tie, and its volume is about 2% smaller.", "The relaxed crystal is itself among the listed phases, one from the Materials Project, and the Materials Project or the COD lists a sample in its space group.", "No moments survive from a start with parallel spins.", "The band gap is indirect, from a point near k = (0.46, 0.04, 0.28) to the zone-boundary point k = (0.5, 0.5, 0). At their nearest, the two edges' k-points lie 0.23 Å⁻¹ apart. The least direct gap lies at a point near k = (0.5, 0.39, 0). Here k is in the reciprocal axes of the conventional cell.", "Spin–orbit coupling changes the gap by at most a third, and on average narrows the direct gaps by under a third of the least one, so the bands are taken not to be inverted by it. Its band edges weren't searched for again with spin–orbit coupling, so its gap with that may be too wide.", "In r²SCAN+rVV10, a gap as narrow as this crystal's is often half the real one, or less."], "on_the_method": {"known_error": "On compounds with a large volume per atom in our tests, it missed measured formation enthalpies by 0.06 eV per atom and volumes by 1.7% on average. Its competing phases and elements may have used any of our builds. Put on one zero, their energies agreed within 0.13 meV per atom in nine of ten, but about one magnetic run in fifty ended in another state."}}, "run_times": {"relaxation_and_ground_state": ["The learned potential PET-MAD, first guess at the structure, which DFT may not use (48 atoms): 11 s on 4 vCPUs (Intel Xeon).", "r²SCAN+rVV10 single point, 3 runs (48 atoms): from 22 s (32 k-points) to 32 s (6 k-points, spin-polarised) on 16 vCPUs, summing to 77 s.", "r²SCAN+rVV10 relaxation, 2 runs (48 atoms): 46 s (12 k-points, 10 steps) and 57 s (36 k-points, 2 steps) on 16 vCPUs.", "r²SCAN+rVV10 single point with band energies, 3 runs (48 atoms, 20 k-points): from 54 s (bands at 45 k-points) to 2.5 min (bands at 64 k-points) on 16 vCPUs, summing to 5.6 min.", "r²SCAN+rVV10+SOC single point with band energies (48 atoms, 8 k-points, bands at 14 k-points): 88 s on 16 vCPUs (AMD EPYC).", "Together these used 2.7 vCPU-hours."]}}